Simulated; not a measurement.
{"formula": "CaAgSn2", "space_group": "I4/mmm", "property": "electric field gradients and quadrupole couplings", "method": {"name": "r²SCAN", "program": "dft", "known_error": "In our tests on 74 crystals, 83 quadrupole couplings of various elements lay typically 10% from the measured ones, and within 25% four times in five, though small ones can be far off."}, "notes": ["The gradients are for atoms at rest. Vzz is the tensor's principal value of largest size. A coupling is the size of eQVzz/h, for the isotope's tabulated quadrupole moment Q (Stone, IAEA, INDC(NDS)-0833, 2021). A site's number counts its element's sites in the structure's order.", "Spin–orbit coupling is left out, which can move the gradients at and beside Sn. In our tests it moved some heavy elements' by next to nothing, and Bi's in Bi₂Se₃ by over half.", "The remaining notes are on the crystal's structure and ground state.", "r²SCAN puts grey tin, the reference for Sn, about 0.1 eV per atom too far below white tin, the metal (against the real difference in Mehl et al., arXiv:2010.07168). So a metal's formation energy can be about 0.1 eV too high for each Sn atom, as our fit to measured intermetallics also finds, with a wide scatter. That changes its energy above the hull only where elemental Sn is a competing phase."], "caution": "Some of these results are doubtful; see the notes after them.", "values": {"sites": {"Ca": {"Vzz_1e21_V_per_m2": 0.28, "asymmetry": 0.0, "Vzz_axis": "along c", "isotope": "43Ca", "quadrupole_coupling_size_MHz": 0.274, "highest_NQR_line_MHz": 0.059}, "Ag": {"Vzz_1e21_V_per_m2": 1.29, "asymmetry": 0.0}, "Sn1": {"Vzz_1e21_V_per_m2": 16.1, "asymmetry": 0.81}, "Sn2": {"Vzz_1e21_V_per_m2": 10.7, "asymmetry": 0.0}}}, "structure": {"cell": {"a": 4.789, "c": 16.856}, "sites": [["Ca", "4e", 0, 0, 0.1298], ["Ag", "4d", 0, 0.5, 0.25], ["Sn", "4c", 0, 0.5, 0], ["Sn", "4e", 0, 0, 0.3523]], "relaxed_in": "r²SCAN", "starting_structure": "a calculated one from the Alexandria database"}, "ground_state": {"method": "r²SCAN", "program": "dft", "energy_above_hull_meV_per_atom": 77, "magnetic_order": "none"}, "notes_on_the_results": {"notes": ["At Ca, a coarser mesh of k-points changes the gradient by 5%.", "At Ag, Sn1 and Sn2, a coarser mesh of k-points may change the gradient by up to a quarter, or by 0.04 × 10²¹ V/m² where it is small.", "Where the asymmetry is near 1, Vzz's sign and axis say little."]}, "run_times": {"this_property": ["r²SCAN single point with electric field gradients (8 atoms, 2,304 k-points): 19 s on 16 vCPUs (AMD EPYC).", "r²SCAN single point with electric field gradients (8 atoms, 1,125 k-points): 24 s on 4 vCPUs (AMD EPYC).", "Together these used 6.7 vCPU-minutes."]}}